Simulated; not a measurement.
{"formula": "Tb3Al2", "space_group": "P4_2/mnm", "property": "surface energy and work function", "of": {"face": "(1 0 0)", "termination": "half a plane of Tb, with 2 Al at 0.97 Å beneath it as cut"}, "method": {"name": "r²SCAN on a slab", "program": "our DFT code", "known_error": "In our r²SCAN tests on four faces of Fe and Ni, work functions were 0.25 to 1.0 eV too low, and Fe's mean surface energy matched measurement; other magnets' are untested."}, "notes": ["The slab was started in the crystal's magnetic order, and no other was tried at the face.", "The surface stress is rough: in our test on one face of a metal, it went from 0.8 to 1.9 N/m with the mesh and the thickness.", "The cut leaves half of one plane on each side, and a face that ends in a whole plane can have very different values.", "The cut breaks 19.0 Tb–Al (3.11 to 3.33 Å), 15.9 Tb–Tb (3.52 to 3.90 Å) and 3.2 Al–Al (2.76 Å) bonds per nm², for the two new faces together.", "The slab is bare and stoichiometric. A learned potential (PET-OMat) chose its cut and starting positions, from which r²SCAN relaxed it. A reconstruction may have been missed, and no other thickness was tried.", "The remaining notes are on the crystal's structure and ground state.", "Tb is calculated as trivalent, with its 4f electrons held in the core, so their moment and levels are left out. Its PAW file is pslibrary's, regenerated with an added f projector that was set by agreement with VASP."], "caution": "The crystal's structure or ground state is in some doubt; see the notes after the results.", "structure": {"cell": {"a": 8.259, "c": 7.63}, "sites": [["Tb", "4d", 0, 0.5, 0.25], ["Tb", "4f", 0.1507, 0.1507, 0], ["Tb", "4g", 0.2975, 0.7025, 0], ["Al", "8j", 0.382, 0.382, 0.1936]], "relaxed_in": "r²SCAN", "starting_structure": "a calculated one from the Materials Project", "slab": {"atoms": 80, "thickness_A": 16.5, "surface_cell": {"a": 7.63, "b": 16.51, "gamma": 90.0}}}, "values": {"surface_energy_J_per_m2": 1.17, "work_function_eV": 3.26, "tensile_surface_stress_averaged_over_directions_N_per_m": 0.7, "outer_atoms_move_out_from_slab_middle_A": {"Tb": -0.29}}, "ground_state": {"method": "r²SCAN", "program": "our DFT code", "energy_above_hull_meV_per_atom": 18, "magnetic_order_without_4f_moments": "antiferromagnetic"}, "notes_on_the_results": {"notes": ["Another cut of this face gives 1.17 J/m², as the mean of its two sides.", "The remaining notes are on the crystal's structure and ground state.", "Only some starts reach its moments, and DFT often gives such a metal moments that the real one lacks, so this one's may not be real. In the real crystal, ordered 4f spins can induce such weak moments, and set their order."]}, "run_times": {"this_property": ["The learned potential PET-OMat, first guess at the structure, which DFT may not use (20 atoms): 15 s on 4 vCPUs (AMD EPYC).", "The learned potential PET-OMat, screening and relaxations of candidate slabs, 4 runs: from 48 s (at most 96 atoms, 1 face) to 4.5 min (at most 96 atoms, 13 faces) on 16 vCPUs (AMD EPYC), summing to 8.4 min.", "Our DFT code, r²SCAN relaxation in a fixed cell, 4 runs (spin-polarised, cell with vacuum): from 7.8 min (40 atoms, 20 k-points, 5 steps) to 32 min (80 atoms, 15 k-points, 6 steps) on 16 vCPUs (Intel Xeon), summing to 69 min.", "Our DFT code, r²SCAN single point, 8 runs (spin-polarised): from 2.6 min (20 atoms, 441 k-points) to 56 min (80 atoms, 32 k-points, cell with vacuum) on 16 vCPUs, summing to 2.4 h.", "Together these used 59 vCPU-hours.", "These runs were for 4 cuts of its faces together."]}}